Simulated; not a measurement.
{"formula": "MgMnTeO6", "space_group": "P312", "property": "infrared spectrum", "method": {"name": "r²SCAN+U (U = 1.7 eV on Mn), from the harmonic vibrations at Γ and the Born charges, with those charges from Berry phases, and with the electronic permittivity in HSE06", "program": "dft", "known_error": "In our tests of r²SCAN on 200 measured infrared and Raman lines of 41 crystals, half of the frequencies were within 1.6% and nine in ten within 7%, soft ones worst, but no intensity was compared with a measurement; none of those tests was on a magnet."}, "notes": ["In our tests HSE06's electronic permittivity was 5% below the measured one in MnO, and 7 to 25% below PBEsol+U's in four oxides.", "By symmetry, the optical modes are 3A1, seen in Raman spectra alone; 5A2, seen in infrared spectra alone; and 8E, seen in both Raman and infrared spectra.", "Only a few kinds of bond are examined in naming a mode's motion, so it may also stretch others.", "The magnetic order has less symmetry than the atoms, and the modes are averaged over its domains, so any splitting that it causes is left out.", "The lines are at their harmonic, transverse frequencies. Stability away from Γ wasn't calculated. Intensities are areas, averaged over directions and for a mole of the formula as it's written. A relative one has the largest as 100, and is null where symmetry forbids the line. Brackets give the direction of the field that is absorbed. Only the main shares of the kinetic energy are given.", "The values leave out spin–orbit coupling.", "The remaining notes are on the crystal's structure and ground state.", "In our tests on oxides, the gap in r²SCAN with a U missed measured ones by 0.5 eV on average, and was about as often too wide as too narrow.", "r²SCAN+U can choose the wrong magnetic order, or give one to a crystal that really has none."], "values": {"infrared_active_lines": 13, "strongest_line_cm-1": 499, "its_intensity_km_per_mol": 3253, "total_intensity_km_per_mol": 6812, "highest_polar_longitudinal_frequency_cm-1": 757, "lines": [{"frequency_cm-1": 186, "symmetry": "A2 (∥ c)", "relative_intensity": 0, "raman_active": false, "kinetic_energy": "Mn 44%, Te 40%, O 15%"}, {"frequency_cm-1": 249, "symmetry": "A2 (∥ c)", "relative_intensity": 11, "raman_active": false, "kinetic_energy": "Mg 70%, O 27%"}, {"frequency_cm-1": 256, "symmetry": "E (⊥ c)", "relative_intensity": 10, "raman_active": true, "kinetic_energy": "Mg 91%"}, {"frequency_cm-1": 298, "symmetry": "E (⊥ c)", "relative_intensity": 2, "raman_active": true, "kinetic_energy": "O 94%"}, {"frequency_cm-1": 305, "symmetry": "A2 (∥ c)", "relative_intensity": 3, "raman_active": false, "kinetic_energy": "O 68%, Mg 21%"}, {"frequency_cm-1": 347, "symmetry": "E (⊥ c)", "relative_intensity": 33, "raman_active": true, "kinetic_energy": "O 76%, Te 24%"}, {"frequency_cm-1": 405, "symmetry": "E (⊥ c)", "relative_intensity": 0, "raman_active": true, "kinetic_energy": "Mn 51%, O 32%, Te 16%"}, {"frequency_cm-1": 412, "symmetry": "A1", "relative_intensity": null, "raman_active": true, "kinetic_energy": "O 100%"}, {"frequency_cm-1": 499, "symmetry": "E (⊥ c)", "relative_intensity": 100, "raman_active": true, "kinetic_energy": "O 78%, Mn 21%", "motion": "stretches Mn–O"}, {"frequency_cm-1": 540, "symmetry": "E (⊥ c)", "relative_intensity": 13, "raman_active": true, "kinetic_energy": "O 99%", "motion": "stretches Mn–O"}, {"frequency_cm-1": 558, "symmetry": "A2 (∥ c)", "relative_intensity": 3, "raman_active": false, "kinetic_energy": "O 85%", "motion": "stretches Mn–O"}, {"frequency_cm-1": 621, "symmetry": "E (⊥ c)", "relative_intensity": 7, "raman_active": true, "kinetic_energy": "O 95%", "motion": "stretches Te–O"}, {"frequency_cm-1": 637, "symmetry": "A1", "relative_intensity": null, "raman_active": true, "kinetic_energy": "O 100%", "motion": "stretches Mn–O"}, {"frequency_cm-1": 642, "symmetry": "A2 (∥ c)", "relative_intensity": 18, "raman_active": false, "kinetic_energy": "O 73%", "motion": "stretches Te–O"}, {"frequency_cm-1": 689, "symmetry": "E (⊥ c)", "relative_intensity": 8, "raman_active": true, "kinetic_energy": "O 93%", "motion": "stretches Te–O"}, {"frequency_cm-1": 701, "symmetry": "A1", "relative_intensity": null, "raman_active": true, "kinetic_energy": "O 100%", "motion": "stretches Te–O"}]}, "structure": {"cell": {"a": 4.97, "c": 4.535}, "sites": [["Mg", "1a", 0, 0, 0], ["Mn", "1d", "1/3", "2/3", 0.5], ["Te", "1f", "2/3", "1/3", 0.5], ["O", "6l", 0.0035, 0.3578, 0.7298]], "relaxed_in": "r²SCAN+U (U = 1.7 eV on Mn)", "starting_structure": "a calculated one, made by putting other elements into a structure from the Materials Project or the Crystallography Open Database and relaxing it with the learned potential PET-OMat"}, "ground_state": {"method": "r²SCAN+U", "program": "dft", "energy_above_hull_meV_per_atom": 0, "magnetic_order": "antiferromagnetic"}, "notes_on_the_results": {"notes": ["The Born charges, as means over directions and each element's atoms, are 2.55 for Mg, 3.73 for Mn, 4.95 for Te and −1.87 for O. A line's dipole needn't follow from the mean Born charges, since their principal values run from 2.14 to 4.52 for Mn, from 2.70 to 6.08 for Te and from −2.96 to −0.97 for O."]}, "run_times": {"this_property": ["r²SCAN+U finite-difference Γ-point phonons with their ground state (18 atoms, 90 k-points, spin-polarised): 4.4 min on 16 vCPUs (AMD EPYC).", "r²SCAN+U single point with Berry-phase polarisation, 28 runs (18 atoms, 150 k-points, spin-polarised): 11 to 34 s each on 16 vCPUs (AMD EPYC), summing to 12 min.", "HSE06 single point (18 atoms, 24 k-points, spin-polarised): 25 s on 16 vCPUs (AMD EPYC).", "HSE06 DFPT permittivity and Born charges with their ground state (18 atoms, 24 k-points, further k-points of its own for the field's response, spin-polarised): 4.6 min on 16 vCPUs (AMD EPYC).", "Together these used 5.8 vCPU-hours."]}}